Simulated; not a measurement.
{"formula": "Ba5Bi2Sb", "space_group": "Pbam", "property": "orbital make-up of the electronic states", "method": {"name": "r²SCAN+rVV10, with Löwdin's projections of the states", "program": "our DFT code", "known_error": "In our tests on 61 crystals, our DFT code and VASP agreed within 0.05 eV on a centre and 1 point on a share nine times in ten, but another choice of orbitals often changes a share by 10 to 60% of itself, and typically moves a centre by 0.1 eV, or by 0.3 for an early metal's d and 0.7 for a metal's p."}, "notes": ["Our DFT code projects the states on free atoms' orbitals, made orthogonal by Löwdin's method, and our own script averages over energy, so counts and shares are approximate.", "A shell's centre is the mean energy of the middle 80% of its filled states, over all its element's atoms, and its marks are the means around their 10% and 90% points. Its count includes its share of the bonds, so a formally empty shell has one too.", "Energies are from the Fermi level, and states are counted down to −17 eV. A shell may have gaps between its marks, so its centre is a mean and needn't be a level. Weight in a distant band can pull a mark far out, and the centre too.", "Densities of states are of both spins, and are converged to about 5%, except beside narrow peaks and in dips. Those at the Fermi level are averaged over about 0.1 eV, so beside a steep edge they take in its tail.", "The rest of the states lies in shells that aren't named, such as most elements' outer s, or in no orbital, as between the atoms. Most metals' empty p shells aren't projected on, so their neighbours' counts and shares take in part of that weight.", "The empty d shell of Ba is projected on for the shares, and not for the counts.", "The d shell of Ba is wide enough to take in part of the neighbours' states, so its weight at the Fermi level can be too high.", "These states are calculated without spin–orbit coupling, which would split Ba 5p, Bi 6p and Sb 5p."], "caution": "The crystal's structure or ground state is in some doubt; see the notes after the results.", "structure": {"cell": {"a": 9.318, "b": 14.263, "c": 5.289}, "sites": [["Ba", "2a", 0, 0, 0], ["Ba", "4g", 0.1569, 0.2868, 0], ["Ba", "4h", 0.1981, 0.5804, 0.5], ["Bi", "4h", 0.0726, 0.8299, 0.5], ["Sb", "2c", 0, 0.5, 0]], "relaxed_in": "r²SCAN+rVV10", "starting_structure": "a calculated one from the Alexandria database"}, "values": {"filled_shells": {"Ba 5p": {"electrons_per_atom": 6.0, "centre_eV": -14.54, "lower_mark_eV": -14.9, "upper_mark_eV": -14.3}, "Bi 6s": {"electrons_per_atom": 1.9, "centre_eV": -10.35, "lower_mark_eV": -10.5, "upper_mark_eV": -10.3}, "Bi 6p": {"electrons_per_atom": 4.9, "centre_eV": -1.85, "lower_mark_eV": -2.7, "upper_mark_eV": -1.4}, "Sb 5s": {"electrons_per_atom": 1.8, "centre_eV": -8.87, "lower_mark_eV": -9.5, "upper_mark_eV": -8.8}, "Sb 5p": {"electrons_per_atom": 4.9, "centre_eV": -2.11, "lower_mark_eV": -2.9, "upper_mark_eV": -1.6}}, "states_at_the_fermi_level_per_eV_per_atom": 0.093, "mean_states_per_eV_per_atom_in_ranges_from_the_fermi_level": {"−1.5 to 0 eV": 0.31, "−0.3 to 0 eV": 0.12, "0 to 0.3 eV": 0.21, "0 to 1.5 eV": 0.88}, "shares_at_the_fermi_level_percent": {"Ba 5d": 75, "Sb 5p": 5, "Bi 6p": 3, "Sb 5s": 2, "the rest": 15}, "states_at_the_fermi_level_per_eV_per_atom_of_its_element": {"Ba 5d": 0.11, "Bi 6s": 0.001, "Bi 6p": 0.011, "Sb 5s": 0.015, "Sb 5p": 0.037}}, "ground_state": {"method": "r²SCAN+rVV10", "program": "our DFT code", "energy_above_hull_meV_per_atom": 31, "magnetic_order": "ferromagnetic", "kind_of_order_is_decided_in_this_method": false}, "notes_on_the_results": {"notes": ["Within 1.5 eV of the Fermi level the density of states, per eV and atom and averaged over about 0.1 eV, is highest (1.66) at the lower end of that range. Within 1.5 eV of the Fermi level it is lowest (0.014) at −0.90 eV.", "The remaining notes are on the crystal's structure and ground state.", "Another structure of this formula, one built by analogy with a form of Ba₅Bi₂As, in space group Pnma, lies 24 meV per atom below the crystal.", "The magnetic order is undecided, since a rougher run with opposed spins, which are slight within the atomic spheres, ended near or below parallel spins and wasn't followed up. DFT often gives a metal weak moments that the real one lacks, so this one's may not be real."]}, "run_times": {"this_property": ["Our DFT code, r²SCAN+rVV10 single point with density of states, 2 runs (16 atoms, 84 k-points, 455-point k-mesh for the density of states, spin-polarised): 3.2 to 3.5 min each on 16 vCPUs (AMD EPYC).", "Of these, the runs added for the analysis of the shells (methods run: r²SCAN+rVV10) used 56 vCPU-minutes.", "Of these, the runs added for the analysis of the Fermi level (methods run: r²SCAN+rVV10) used 51 vCPU-minutes.", "A calculation may also rest on runs that weren't added for it."]}}